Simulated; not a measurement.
{"formula": "Ba3Bi2TeO9", "space_group": "P-3c1", "property": "relaxed structure and ground state", "method": {"name": "BLYP", "program": "dft", "in_general": "The crystal is relaxed with density functional theory in a plane-wave PAW code, using BLYP, a GGA functional, with spin. DFT starts from a learned potential's guess (PET-MAD or PET-OMat) where that lies near the starting structure, and from the starting structure too where the guess goes far. A few collinear magnetic orders are tried wherever a moment survives, and the relaxation keeps the starting symmetry unless such an order lowers it. All this is at 0 K, for perfectly ordered crystals, without zero-point energy, spin–orbit coupling, a Hubbard U or long-range dispersion forces.", "caveats": ["Spin–orbit coupling, which is left out, may narrow this gap. In our tests on 266 insulators with bismuth, pooled over methods from PBE and r²SCAN to hybrids and G₀W₀, it took 0.45 eV off the gap in the median, and up to 1.7."]}, "values": {"volume_Å3_per_atom": 17.67, "density_g_per_cm3": 6.9, "formation_energy_eV_per_atom": -1.92, "band_gap_eV": 2.11, "least_direct_gap_eV": 2.15, "magnetic_order": "none"}, "structure": {"cell": {"a": 6.334, "c": 15.255}, "sites": [["Ba", "2a", 0, 0, 0.25], ["Ba", "4d", "1/3", "2/3", 0.0789], ["Bi", "4d", "1/3", "2/3", 0.3303], ["Te", "2b", 0, 0, 0], ["O", "6f", 0.4362, 0, 0.25], ["O", "12g", 0.0713, 0.2873, 0.9253]], "relaxed_in": "BLYP", "starting_structure": "a measured one from the Crystallography Open Database", "before_relaxation": {"space_group": "P-3c1", "cell": {"a": 6.183, "c": 14.864}, "sites": [["Ba", "2a", 0, 0, 0.25], ["Ba", "4d", "1/3", "2/3", 0.081], ["Bi", "4d", "1/3", "2/3", 0.3314], ["Te", "2b", 0, 0, 0], ["O", "6f", 0.4543, 0, 0.25], ["O", "12g", 0.0866, 0.2882, 0.926]]}}, "measured": ["Measured at an unlisted temperature: a = 6.183 Å and c = 14.864 Å (Park and Woodward, International Journal of Inorganic Materials 2, 153, 2000; COD 1521722). The relaxed volume is 7.7% larger. In the measured cell, the relaxed fractional coordinates put every atom within 0.12 Å of its measured place."], "notes_on_the_results": {"notes": ["Relaxed Ba₃Bi₂TeO₉: space group P-3c1, 30 atoms in the primitive cell, 17.67 Å³ per atom, 6.90 g/cm³", "Neighbours: Ba1 has 9 O (3 at 2.76 and 6 at 3.14 Å) [3 more O at 3.57 Å]. Ba2 has 9 O (3 at 2.72, 3 at 3.17 and 3 at 3.21 Å) [3 more O at 3.63 Å]. Bi has 6 O (3 at 2.24 and 3 at 2.58 Å). Te has 6 O at 2.00 Å [TeO₆ octahedron]. O1 has 2 Bi at 2.24 Å (159° apart) and 3 Ba (1 at 2.76 and 2 at 3.21 Å). O2 has 1 Te at 2.00 Å, 1 Bi at 2.58 Å and 3 Ba (1 at 2.72, 1 at 3.14 and 1 at 3.17 Å). The shortest Ba–Bi distance is 3.79 Å.", "Formation energy: −1.920 eV per atom, from bcc Ba (space group Im-3m), rhombohedral Bi (space group R-3m), trigonal Te (space group P3_121) and O₂ molecules.", "Magnetism: no moments survive from a start with parallel spins.", "Band gap (BLYP): 2.11 eV, indirect, from a point near k = (0, 0.22, 0.11) to a point near k = (0, 0.35, 0.32). At their nearest, the two edges' k-points lie 0.17 Å⁻¹ apart. The least direct gap is 2.15 eV, at a point near k = (0.01, 0.3, 0.3). Spin–orbit coupling, which is left out, may narrow this gap. In our tests on 266 insulators with bismuth, pooled over methods from PBE and r²SCAN to hybrids and G₀W₀, it took 0.45 eV off the gap in the median, and up to 1.7. Here k is in the reciprocal axes of the conventional cell."]}, "run_times": {"this_calculation": ["BLYP single point, 2 runs (30 atoms): 24 s (72 k-points) and 25 s (36 k-points, spin-polarised) on 4 vCPUs (Intel Xeon).", "BLYP relaxation (30 atoms, 36 k-points, 7 steps): 8 s on 16 vCPUs (AMD EPYC).", "BLYP single point with band energies, 3 runs (30 atoms, 36 k-points): from 10 s (bands at 34 k-points) to 46 s (bands at 50 k-points) on 16 vCPUs, summing to 97 s.", "Together these used 31 vCPU-minutes."]}}